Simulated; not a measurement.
{"material": "amorphous Ti₀.₉Hf₀.₁O₂ on monolayer MoS₂", "family": "amorphous insulators on monolayer channels", "design": {"channel": "MoS2", "host": "Ti", "guest": "Hf", "share": 0.1, "nitrogen": 0}, "what": "one periodic stack of partly crystallised Ti₀.₉Hf₀.₁O₂ and monolayer MoS₂, with two interfaces", "formula": "Hf4Mo12Ti34H8O80S24", "method": "A stack is periodic, with one perfect trigonal prismatic sheet of 12 formula units between the two faces of a film of the insulator. The film was melted and quenched alone by the learned potential PET-MAD, with every mass set to 25 u, and four hydrogens on each face, which extra anions balance (two H₂O in an oxide). Restraints kept it within 21 Å, the anions apart, and each hydrogen on an anion near its face. That potential, with D3's dispersion, laid the sheet on the film and set the stack's height. Then r²SCAN+rVV10 relaxed its atoms for up to about eight steps at Γ, and r²SCAN at one other k-point lined up the sheet and the film's middle by the potentials at their atoms. The insulator's edges are medians over 6 cells of the glass alone, which PET-MAD quenched and r²SCAN relaxed. They are from PBE0 with 1/ε∞ of exact exchange, in one snapshot of PET-MAD's zero-point and 300 K vibrations. The sheet is cut from the 2H crystal, as r²SCAN+rVV10 relaxes that. Its edges are the free sheet's in HSE06, each moved as spin–orbit coupling moves r²SCAN's. The code is our DFT code, but for the crystal, the spin–orbit shifts and the glass's ε∞, which are VASP's.", "check_against_measurements": {"summary": "This method failed its check, against 20 barriers for holes by photoemission on MoS₂ and WS₂ of one or more layers. A change of insulator was 1.31 eV off (root mean square), where 0.5 was allowed and predicting no change gives 1.28. The values were 1.0 eV off, and the worst, one each of TiO₂ and ZnO, 2.5 eV. Three changes of channel on silica were 0.95 eV off, against 0.57. Six conduction edges by internal photoemission were from 0.4 eV too low to 1.4 eV too high. These figures are from before hydrogen was tethered to the anions in the melt. The channel's gap, which the barrier for electrons subtracts, is unchecked, as are the density, the permittivity and the bonds.", "properties": {}}, "caveats": ["The barriers rest on the dipoles of the film's faces, which the potential and the assumed amount of hydrogen set, and the standard errors leave that out. The potential feels no long-range field, and nothing keeps a film unpolarised. So a stack's barriers are for the film's middle, between faces whose own can differ by 2 eV. An insulator that is grown on a sheet may meet it quite differently, and its screening of the sheet's gap isn't included.", "A stack has a gap if r²SCAN gives it over 0.3 eV at its one k-point. The others are averaged in, and the mean is unsound if they are the majority.", "By our own rule, a cell is partly crystallised if its cations' strongest Bragg peak is over half a perfect crystal's. Glassy ones have 0.15 to 0.4 of it, and some lie between.", "The hybrid's gaps of these glasses can miss those of real films by about 2 eV either way. Silica's is 9.9 eV against a measured 8.9 (Afanas'ev and Stesmans, 2000).", "The quick quench leaves defects in some films, such as molecules of water, or silicon with under four anions."], "against_photoemission": "This very pair wasn't compared. In the check's TiO₂ on monolayer MoS₂, the barrier for holes is within 0.1 eV of one group's measured value. In the check's TiO₂ on multilayer MoS₂, the barrier for holes is 2.49 eV above one group's measured value. Those two groups' measurements conflict by about 2.5 eV, once the calculated change with thickness is allowed for. This design may miss by another amount.", "this_stack": {"electron_barrier_ev": 0.618, "hole_barrier_ev": 1.964, "r2scan_gap_at_one_k_point_ev": 1.871}, "mean_of_all_stacks": {"electron_barrier_ev": 0.544, "hole_barrier_ev": 2.038, "percent_with_a_gap": 100.0}, "partly_crystallised": true, "strongest_bragg_peak_of_the_cations": 0.507, "closest_pair_across_without_hydrogen": {"atoms": "S–O", "angstrom": 3.01}, "hydrogens_on_no_anion": 0, "oxygens_with_two_or_more_hydrogens": 0, "quench_ps": 13.8, "structure_from_learned_potential": {"lattice_angstrom": [[11.0, 0.0, 0.0], [-5.5, 9.526, 0.0], [0.0, 0.0, 26.08]], "sites_fractional": [["Mo", 0.1713, 0.6616, 0.0655], ["S", 0.8384, 0.3284, 0.0056], ["S", 0.8377, 0.3295, 0.1247], ["Mo", 0.3376, 0.9956, 0.0654], ["S", 0.0049, 0.6625, 0.0058], ["S", 0.0037, 0.6609, 0.1243], ["Mo", 0.1706, 0.1623, 0.0657], ["S", 0.8387, 0.8305, 0.0058], ["S", 0.8374, 0.8287, 0.1248], ["Mo", 0.3371, 0.4952, 0.0655], ["S", 0.0048, 0.1623, 0.0061], ["S", 0.0045, 0.163, 0.1253], ["Mo", 0.5051, 0.8292, 0.0658], ["S", 0.1711, 0.4953, 0.006], ["S", 0.1708, 0.4954, 0.1252], ["Mo", 0.5033, 0.3287, 0.0646], ["S", 0.1714, 0.9965, 0.006], ["S", 0.1712, 0.9958, 0.1252], ["Mo", 0.6707, 0.6628, 0.0647], ["S", 0.336, 0.3286, 0.0058], ["S", 0.3379, 0.3292, 0.1249], ["Mo", 0.8385, 0.9964, 0.0657], ["S", 0.5033, 0.6625, 0.0059], ["S", 0.5045, 0.6621, 0.125], ["Mo", 0.6716, 0.1623, 0.0651], ["S", 0.3386, 0.8285, 0.0067], ["S", 0.3376, 0.8292, 0.1253], ["Mo", 0.837, 0.4948, 0.0647], ["S", 0.5041, 0.1615, 0.0055], ["S", 0.505, 0.1633, 0.1245], ["Mo", 0.0048, 0.8294, 0.0653], ["S", 0.6706, 0.4959, 0.005], ["S", 0.6698, 0.4961, 0.1234], ["Mo", 0.0047, 0.3287, 0.0655], ["S", 0.6722, 0.9954, 0.0061], ["S", 0.6719, 0.9969, 0.1253], ["O", 0.0942, 0.6243, 0.7495], ["Hf", 0.299, 0.6346, 0.7618], ["O", 0.6963, 0.409, 0.5078], ["O", 0.5562, 0.2591, 0.6248], ["Ti", 0.6391, 0.3728, 0.2723], ["O", 0.1202, 0.1722, 0.6944], ["O", 0.4806, 0.1178, 0.3568], ["O", 0.3325, 0.7189, 0.8326], ["O", 0.3964, 0.576, 0.279], ["Ti", 0.8943, 0.4739, 0.721], ["O", 0.5061, 0.289, 0.4302], ["O", 0.7287, 0.4807, 0.3973], ["Ti", 0.8081, 0.7046, 0.6564], ["O", 0.7692, 0.6749, 0.5886], ["O", 0.7796, 0.8919, 0.5311], ["Ti", 0.0842, 0.9802, 0.4624], ["O", 0.4933, 0.7972, 0.5402], ["O", 0.1862, 0.6666, 0.2677], ["Hf", 0.0936, 0.3481, 0.7092], ["O", 0.6179, 0.0062, 0.7048], ["O", 0.7595, 0.4885, 0.2253], ["O", 0.4939, 0.1539, 0.5229], ["O", 0.5054, 0.9603, 0.9009], ["O", 0.7809, 0.831, 0.6953], ["Ti", 0.6279, 0.4824, 0.4603], ["O", 0.9343, 0.6612, 0.6885], ["Ti", 0.1192, 0.2304, 0.3913], ["O", 0.2674, 0.9948, 0.4535], ["Ti", 0.8048, 0.9416, 0.3883], ["O", 0.0595, 0.1656, 0.5948], ["O", 0.8019, 0.2646, 0.5785], ["O", 0.3532, 0.9919, 0.813], ["O", 0.505, 0.7193, 0.7431], ["O", 0.9853, 0.9004, 0.6324], ["O", 0.6991, 0.2127, 0.4343], ["O", 0.3341, 0.8345, 0.7319], ["O", 0.1597, 0.6797, 0.4684], ["O", 0.5625, 0.0255, 0.6032], ["O", 0.209, 0.1781, 0.4356], ["O", 0.8943, 0.1747, 0.6818], ["O", 0.967, 0.0997, 0.3449], ["Ti", 0.8656, 0.6773, 0.3892], ["O", 0.9917, 0.8566, 0.5166], ["Ti", 0.0983, 0.7591, 0.2892], ["O", 0.1935, 0.4304, 0.7736], ["O", 0.651, 0.8508, 0.44], ["Ti", 0.3766, 0.1873, 0.4788], ["O", 0.005, 0.671, 0.5765], ["Ti", 0.3437, 0.8642, 0.8651], ["O", 0.6961, 0.0204, 0.3744], ["O", 0.9278, 0.3421, 0.7571], ["Ti", 0.4313, 0.49, 0.3427], ["O", 0.7875, 0.7789, 0.3637], ["O", 0.9598, 0.6575, 0.3362], ["O", 0.2608, 0.3326, 0.3462], ["O", 0.4357, 0.6643, 0.3687], ["Ti", 0.6078, 0.0024, 0.4372], ["Ti", 0.4954, 0.6613, 0.442], ["O", 0.9374, 0.4056, 0.4903], ["O", 0.299, 0.8938, 0.5542], ["O", 0.5478, 0.448, 0.309], ["Hf", 0.3585, 0.7311, 0.3095], ["O", 0.0978, 0.3721, 0.4159], ["O", 0.5017, 0.2002, 0.2498], ["Ti", 0.637, 0.2798, 0.3827], ["Ti", 0.4186, 0.0483, 0.293], ["O", 0.8469, 0.0524, 0.7786], ["Ti", 0.6607, 0.9446, 0.5555], ["O", 0.1401, 0.3433, 0.5155], ["Ti", 0.4502, 0.0988, 0.588], ["O", 0.7269, 0.3269, 0.3198], ["Ti", 0.7831, 0.7337, 0.5235], ["O", 0.4205, 0.8825, 0.4478], ["O", 0.3938, 0.3407, 0.5105], ["O", 0.6297, 0.532, 0.6676], ["O", 0.811, 0.6576, 0.4607], ["O", 0.7387, 0.2846, 0.6887], ["O", 0.2475, 0.7808, 0.3588], ["O", 0.6309, 0.1156, 0.7903], ["O", 0.7645, 0.9974, 0.6194], ["O", 0.502, 0.5118, 0.4108], ["Hf", 0.118, 0.8905, 0.5787], ["O", 0.9806, 0.7495, 0.2366], ["Ti", 0.3196, 0.7542, 0.5205], ["O", 0.527, 0.701, 0.6406], ["Ti", 0.1219, 0.4672, 0.4756], ["Ti", 0.955, 0.0556, 0.642], ["O", 0.1894, 0.7791, 0.6446], ["O", 0.2074, 0.6005, 0.5618], ["O", 0.0469, 0.8303, 0.4155], ["Ti", 0.2669, 0.131, 0.6907], ["O", 0.4735, 0.9185, 0.2817], ["Ti", 0.7366, 0.1657, 0.6352], ["O", 0.6921, 0.0708, 0.5038], ["Ti", 0.0926, 0.6037, 0.6114], ["Ti", 0.2239, 0.8238, 0.4232], ["O", 0.7292, 0.4505, 0.7423], ["Ti", 0.4285, 0.5058, 0.6552], ["Ti", 0.1432, 0.7866, 0.7108], ["O", 0.277, 0.0664, 0.6267], ["O", 0.5941, 0.6187, 0.4963], ["O", 0.4017, 0.3321, 0.6948], ["O", 0.1995, 0.0889, 0.5304], ["Ti", 0.4777, 0.0195, 0.7486], ["Ti", 0.2311, 0.2771, 0.5511], ["O", 0.2793, 0.517, 0.6848], ["O", 0.4494, 0.1489, 0.7188], ["O", 0.1911, 0.8217, 0.9031], ["Ti", 0.7605, 0.2872, 0.508], ["O", 0.1732, 0.9616, 0.7288], ["O", 0.3393, 0.4033, 0.602], ["O", 0.9498, 0.0227, 0.4347], ["Ti", 0.5891, 0.35, 0.6898], ["O", 0.2275, 0.9502, 0.2874], ["O", 0.3312, 0.6003, 0.4732], ["O", 0.0141, 0.4618, 0.6634], ["Ti", 0.7802, 0.1546, 0.7486], ["Ti", 0.611, 0.8253, 0.6912], ["H", 0.9477, 0.1342, 0.3138], ["H", 0.0153, 0.8189, 0.2098], ["H", 0.8388, 0.5857, 0.2274], ["H", 0.3667, 0.5263, 0.2471], ["H", 0.8918, 0.0038, 0.7648], ["H", 0.5953, 0.9992, 0.8842], ["H", 0.2665, 0.9814, 0.799], ["H", 0.1089, 0.7372, 0.9141]]}, "structure_after_r2scan": {"lattice_angstrom": [[11.0, 0.0, 0.0], [-5.5, 9.526, 0.0], [0.0, 0.0, 26.08]], "sites_fractional": [["Mo", 0.0917, 0.5558, 0.0705], ["S", 0.7577, 0.2221, 0.0109], ["S", 0.7573, 0.2225, 0.1308], ["Mo", 0.2589, 0.8891, 0.0701], ["S", 0.9246, 0.5555, 0.0107], ["S", 0.9253, 0.5553, 0.1302], ["Mo", 0.0912, 0.057, 0.0704], ["S", 0.7574, 0.7219, 0.0111], ["S", 0.7583, 0.7221, 0.1309], ["Mo", 0.2579, 0.3889, 0.071], ["S", 0.9237, 0.0558, 0.0109], ["S", 0.9249, 0.0562, 0.1308], ["Mo", 0.4251, 0.7225, 0.0712], ["S", 0.0914, 0.3885, 0.011], ["S", 0.0912, 0.3894, 0.1308], ["Mo", 0.4239, 0.2215, 0.0704], ["S", 0.0907, 0.8892, 0.0109], ["S", 0.0927, 0.8907, 0.1291], ["Mo", 0.5913, 0.5552, 0.0711], ["S", 0.2577, 0.223, 0.0106], ["S", 0.2582, 0.2222, 0.1307], ["Mo", 0.7582, 0.8889, 0.0711], ["S", 0.4249, 0.5556, 0.0114], ["S", 0.4246, 0.5554, 0.1312], ["Mo", 0.5911, 0.0557, 0.0707], ["S", 0.2593, 0.722, 0.0109], ["S", 0.2579, 0.7228, 0.1306], ["Mo", 0.7577, 0.3888, 0.0707], ["S", 0.425, 0.0557, 0.0103], ["S", 0.4241, 0.055, 0.1304], ["Mo", 0.9241, 0.7217, 0.0706], ["S", 0.591, 0.3891, 0.0109], ["S", 0.5895, 0.3868, 0.1303], ["Mo", 0.9242, 0.2225, 0.0709], ["S", 0.5919, 0.8888, 0.0113], ["S", 0.5917, 0.8896, 0.131], ["O", 0.1171, 0.6527, 0.7474], ["Hf", 0.3186, 0.6618, 0.761], ["O", 0.7193, 0.4427, 0.5064], ["O", 0.5778, 0.2933, 0.6223], ["Ti", 0.6544, 0.3942, 0.2699], ["O", 0.1421, 0.202, 0.6932], ["O", 0.5027, 0.1461, 0.3547], ["O", 0.3486, 0.7445, 0.8314], ["O", 0.44, 0.6117, 0.2785], ["Ti", 0.9194, 0.5061, 0.7188], ["O", 0.5287, 0.3228, 0.4278], ["O", 0.7541, 0.5143, 0.3953], ["Ti", 0.8301, 0.7373, 0.6555], ["O", 0.791, 0.7091, 0.5878], ["O", 0.8022, 0.9233, 0.5287], ["Ti", 0.1083, 0.0123, 0.4602], ["O", 0.5166, 0.8299, 0.5384], ["O", 0.2132, 0.6872, 0.2684], ["Hf", 0.1159, 0.3775, 0.707], ["O", 0.6371, 0.0345, 0.7029], ["O", 0.7572, 0.5297, 0.225], ["O", 0.5204, 0.1875, 0.52], ["O", 0.5254, 0.9801, 0.9016], ["O", 0.8024, 0.8642, 0.6941], ["Ti", 0.6547, 0.5174, 0.4582], ["O", 0.9581, 0.6949, 0.6875], ["Ti", 0.1377, 0.2622, 0.391], ["O", 0.2913, 0.0278, 0.4523], ["Ti", 0.8281, 0.973, 0.3864], ["O", 0.085, 0.1968, 0.5937], ["O", 0.823, 0.297, 0.5762], ["O", 0.3765, 0.0167, 0.812], ["O", 0.526, 0.7436, 0.7432], ["O", 0.0077, 0.9319, 0.6315], ["O", 0.7187, 0.2459, 0.4318], ["O", 0.3573, 0.8614, 0.7288], ["O", 0.1831, 0.7129, 0.4655], ["O", 0.5849, 0.0593, 0.6008], ["O", 0.2296, 0.2101, 0.4356], ["O", 0.9166, 0.2066, 0.6791], ["O", 0.9886, 0.1345, 0.3436], ["Ti", 0.8906, 0.7096, 0.3873], ["O", 0.0168, 0.8928, 0.5156], ["Ti", 0.1264, 0.7821, 0.2884], ["O", 0.2151, 0.4575, 0.7714], ["O", 0.6744, 0.8839, 0.4378], ["Ti", 0.4004, 0.2216, 0.4765], ["O", 0.0248, 0.7034, 0.5744], ["Ti", 0.3647, 0.8895, 0.8654], ["O", 0.7209, 0.0552, 0.3725], ["O", 0.9507, 0.373, 0.7545], ["Ti", 0.4539, 0.5162, 0.3426], ["O", 0.8105, 0.8098, 0.3616], ["O", 0.9911, 0.6871, 0.3375], ["O", 0.2798, 0.3663, 0.3466], ["O", 0.4563, 0.6924, 0.3688], ["Ti", 0.6315, 0.0371, 0.4345], ["Ti", 0.5191, 0.6949, 0.4405], ["O", 0.96, 0.4382, 0.4898], ["O", 0.322, 0.9272, 0.5522], ["O", 0.558, 0.4498, 0.3136], ["Hf", 0.3887, 0.7603, 0.3077], ["O", 0.1162, 0.403, 0.4159], ["O", 0.5232, 0.2206, 0.2459], ["Ti", 0.6567, 0.3123, 0.3789], ["Ti", 0.4431, 0.0725, 0.2904], ["O", 0.8646, 0.0808, 0.7744], ["Ti", 0.6852, 0.9781, 0.553], ["O", 0.1644, 0.3768, 0.515], ["Ti", 0.4732, 0.1328, 0.5849], ["O", 0.7518, 0.3586, 0.3166], ["Ti", 0.8078, 0.7659, 0.5221], ["O", 0.4431, 0.9139, 0.447], ["O", 0.4176, 0.3748, 0.5086], ["O", 0.6516, 0.5643, 0.6668], ["O", 0.8379, 0.693, 0.4587], ["O", 0.7587, 0.3112, 0.6871], ["O", 0.2813, 0.8189, 0.3563], ["O", 0.6516, 0.1487, 0.7872], ["O", 0.7891, 0.0321, 0.6162], ["O", 0.5292, 0.5465, 0.4098], ["Hf", 0.1413, 0.9236, 0.5776], ["O", 0.0027, 0.7625, 0.2369], ["Ti", 0.3444, 0.7902, 0.5177], ["O", 0.5492, 0.7341, 0.64], ["Ti", 0.1455, 0.5015, 0.4753], ["Ti", 0.9778, 0.0871, 0.6405], ["O", 0.211, 0.8085, 0.6418], ["O", 0.2265, 0.6327, 0.5576], ["O", 0.0735, 0.8666, 0.4128], ["Ti", 0.2901, 0.162, 0.6895], ["O", 0.5044, 0.9477, 0.2802], ["Ti", 0.7593, 0.1971, 0.6326], ["O", 0.7174, 0.1041, 0.5009], ["Ti", 0.1125, 0.6338, 0.608], ["Ti", 0.2493, 0.8576, 0.4203], ["O", 0.7525, 0.4801, 0.7394], ["Ti", 0.4511, 0.5376, 0.6545], ["Ti", 0.167, 0.816, 0.7084], ["O", 0.3004, 0.0978, 0.6258], ["O", 0.6203, 0.6521, 0.4949], ["O", 0.4245, 0.3642, 0.6938], ["O", 0.2288, 0.1231, 0.5302], ["Ti", 0.4971, 0.0488, 0.7472], ["Ti", 0.2564, 0.3098, 0.5496], ["O", 0.2992, 0.5478, 0.6825], ["O", 0.4729, 0.1814, 0.717], ["O", 0.2128, 0.853, 0.9026], ["Ti", 0.7817, 0.319, 0.5054], ["O", 0.1987, 0.9911, 0.7268], ["O", 0.3644, 0.435, 0.6009], ["O", 0.9714, 0.0535, 0.4331], ["Ti", 0.6107, 0.38, 0.6878], ["O", 0.2525, 0.9733, 0.2837], ["O", 0.3543, 0.6319, 0.4718], ["O", 0.0327, 0.4925, 0.6605], ["Ti", 0.8004, 0.187, 0.7457], ["Ti", 0.6296, 0.8536, 0.692], ["H", 0.9668, 0.171, 0.3135], ["H", 0.0374, 0.8279, 0.2085], ["H", 0.8486, 0.6173, 0.2293], ["H", 0.4237, 0.5696, 0.2449], ["H", 0.9025, 0.0246, 0.7614], ["H", 0.6178, 0.9998, 0.8917], ["H", 0.2893, 0.0094, 0.7999], ["H", 0.123, 0.7705, 0.9087]]}, "definitions": "The barrier for holes is the channel's valence edge less the insulator's, and that for electrons is the insulator's conduction edge less the channel's. By our own rule, the glass's valence edge passes over one filled level for every 20 anions, which in oxides usually puts it 0.2 to 0.7 eV under the highest, and with nitrogen can put it further. Its conduction edge passes over up to as many empty levels that are spread over fewer than ten atoms.", "run_times": ["r²SCAN and HSE06 on the channel in our DFT code, 2 runs (3 to 12 atoms): 8 to 30 s each on 16 vCPUs (AMD EPYC, Intel Xeon).", "melt, quench and vibrations of the glass with PET-MAD, 6 runs (102 atoms): 2,514 to 2,715 s each on 4 vCPUs (AMD EPYC).", "r²SCAN relaxation of the glass in our DFT code, 6 runs (102 atoms): 183 to 696 s each on 16 vCPUs (AMD EPYC, Intel Xeon).", "levels of the glass in our DFT code, once with HSE06 and twice with dielectric-dependent PBE0, 6 runs (102 atoms): 294 to 531 s each on 16 vCPUs (AMD EPYC, Intel Xeon).", "melt and quench of the film with PET-MAD, 16 runs (126 atoms): 794 to 2,657 s each on 4 vCPUs (AMD EPYC, Intel Xeon).", "relaxation of the sheet on the film with PET-MAD and D3, 16 runs (162 atoms): 258 to 628 s each on 4 vCPUs (AMD EPYC, Intel Xeon).", "r²SCAN+rVV10 relaxation of the stack in our DFT code, 16 runs (162 atoms): 73 to 143 s each on 16 vCPUs (AMD EPYC, Intel Xeon)."]}